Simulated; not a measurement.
{"material": "AuCu₃ on SiGe(001)", "family": "metallic compounds on silicon and germanium", "design": {"semiconductor": "SiGe", "face": "(001)", "contact": "AuCu3"}, "name": "AuCu₃ on SiGe(001)", "semiconductor": "SiGe", "semiconductor_face": "(001)", "contact": "AuCu3", "contact_structure": "relaxed from COD 9013496", "contact_space_group": "Pm-3m", "spin": "none, so any magnetic order is left out", "terminating_element": null, "segregated_element": null, "method": "Periodic cells of alternating semiconductor and contact, each with two interfaces and its own orientation of the contact, which takes the strain. The learned potential PET-MAD chose each cell's endings and arrangement. Our DFT code then relaxed all but the semiconductor's middle in r²SCAN (PAW, 480 eV). A barrier joins r²SCAN's Fermi level to the bulk's HSE06 band edges through the electrostatic potential in that middle, with spin–orbit coupling in the valence edge. It and the interface energy are means of the cell's two interfaces. The interface energy is against the bulk semiconductor and the strained contact, whose strain energy is the learned potential's, at the chemical potentials given, and against the pure element for any added atoms. A relaxation has settled once its forces are under 0.12 eV/Å and the next step promises under 0.03 eV, or once they are under 0.35 eV/Å and two steps have gained under 0.03 eV.", "check_against_measurements": {"summary": "This method failed its comparison with measurements on such contacts. Against published barriers of 12 compound contacts on Si and Ge, half of them sputtered nitrides and most with one reading, it was 0.30 eV off (root mean square). The difference between two contacts was 0.36 eV off, which is worse than the 0.26 eV of predicting none, and had the right sign in only 7 of 18 pairs that differ by 0.2 eV or more. Three of the nitrides, including the worst miss, had an amorphous layer at the interface, which the calculation lacks, but it fails without them too. SiGe and interface energies are unchecked. So these values are this method's, and aren't known to be a real contact's.", "properties": {}}, "notes": ["every interface is clean and at 0 K; the search lets the outer 3 to 4 Å of each crystal mix, which for a reactive metal can take up most or all of the contact, as that may be only 11 Å thick", "the search is short and can miss the lowest arrangement, and the barriers have no image lowering or band bending", "the k-mesh is shifted to leave out the zone's centre, so states at a band's very edge aren't sampled; a negative barrier means that the Fermi level lies in the band, and its size is rough", "VASP supplied the band edges' small steps from the k-mesh to the true extrema, and the spin–orbit shift", "SiGe is an ordered crystal, which stands for the alloy with equal parts"], "electron_barrier_eV": 0.67, "hole_barrier_eV": 0.37, "hse06_band_gap_eV": 1.03, "interface_energy_J_per_m2": 0.71, "values_are": "means over the cells", "cells_without_a_result": 0, "barrier_standard_error_eV": 0.07, "barrier_standard_error_is": "from the 0.14 eV by which such a contact's cells usually scatter", "chemical_potentials_against_the_elements_eV": {"Si": 0.01, "Ge": 0.01, "Au": -0.1, "Cu": -0.02}, "cells": [{"contact_face": "(100)", "contact_strains_percent": [5.0, 5.0], "area_angstrom2": 61.5, "formula": "Au20Cu52Ge32Si36", "electron_barrier_eV": 0.6, "hole_barrier_eV": 0.43, "interface_energy_J_per_m2": 0.38, "k_mesh": [4, 4, 1], "largest_force_eV_per_angstrom": 0.082, "relaxation_settled": true, "thickest_mixed_layer_angstrom": 0.0, "contact_atoms": 72, "contact_atoms_over_3.6_angstrom_from_the_semiconductors": 48, "structure_from_the_learned_potential": {"lattice_angstrom": [[7.841, 0.0, 0.0], [0.0, 7.841, 0.0], [-1.95, -1.965, 39.343]], "species": ["Cu", "Cu", "Cu", "Cu", "Cu", "Cu", "Cu", "Cu", "Cu", "Cu", "Cu", "Cu", "Au", "Au", "Au", "Au", "Si", "Si", "Si", "Si", "Ge", "Ge", "Ge", "Ge", "Si", "Si", "Si", "Si", "Ge", "Ge", "Ge", "Ge", "Si", "Si", "Si", "Si", "Ge", "Ge", "Ge", "Ge", "Si", "Si", "Si", "Si", "Ge", "Ge", "Ge", "Ge", "Si", "Si", "Si", "Si", "Ge", "Ge", "Ge", "Ge", "Si", "Si", "Si", "Si", "Ge", "Ge", "Ge", "Ge", "Si", "Si", "Si", "Si", "Ge", "Ge", "Ge", "Ge", "Si", "Si", "Si", "Si", "Ge", "Ge", "Ge", "Ge", "Si", "Si", "Si", "Si", "Au", "Au", "Au", "Au", "Cu", "Cu", "Cu", "Cu", "Cu", "Cu", "Cu", "Cu", "Cu", "Cu", "Cu", "Cu", "Cu", "Au", "Cu", "Au", "Cu", "Au", "Cu", "Au", "Cu", "Cu", "Cu", "Cu", "Cu", "Cu", "Cu", "Cu", "Cu", "Au", "Cu", "Au", "Cu", "Au", "Cu", "Au", "Cu", "Cu", "Cu", "Cu", "Cu", "Cu", "Cu", "Cu", "Cu", "Au", "Cu", "Au", "Cu", "Au", "Cu", "Au"], "cartesian_positions_angstrom": [[5.884, 5.884, -15.158], [1.962, 5.884, -15.158], [1.96, 1.963, -15.157], [5.879, 1.963, -15.157], [3.922, 3.922, -15.125], [7.843, 3.924, -15.125], [7.843, 7.846, -15.125], [3.922, 7.845, -15.125], [7.844, 5.885, -13.508], [3.923, 5.885, -13.508], [3.921, 1.964, -13.504], [7.842, 1.965, -13.505], [5.881, 3.924, -13.299], [1.961, 3.924, -13.299], [1.961, 7.843, -13.299], [5.881, 7.843, -13.299], [7.842, 3.926, -11.85], [7.842, 7.846, -11.85], [3.921, 3.926, -11.85], [3.921, 7.846, -11.85], [7.843, 1.965, -10.418], [3.922, 5.886, -10.417], [3.922, 1.965, -10.418], [7.843, 5.886, -10.417], [1.961, 5.886, -9.031], [5.882, 1.965, -9.032], [5.882, 5.886, -9.031], [1.962, 1.965, -9.032], [5.882, 7.845, -7.636], [5.882, 3.924, -7.636], [1.961, 3.924, -7.636], [1.962, 7.845, -7.636], [3.92, 3.922, -6.243], [3.92, 0.001, -6.242], [0.001, 3.922, -6.243], [0.001, 0.002, -6.243], [3.921, 5.881, -4.852], [3.921, 1.96, -4.852], [0.0, 5.881, -4.852], [0.0, 1.96, -4.852], [5.881, 1.96, -3.465], [5.881, 5.881, -3.465], [1.96, 1.96, -3.465], [1.96, 5.881, -3.465], [5.881, 3.921, -2.079], [5.881, 0.0, -2.079], [1.96, 3.921, -2.079], [1.96, 0.0, -2.079], [0.0, 0.0, -0.693], [0.0, 3.921, -0.693], [3.921, 0.0, -0.693], [3.921, 3.921, -0.693], [0.0, 1.96, 0.693], [0.0, 5.881, 0.693], [3.921, 1.96, 0.693], [3.921, 5.881, 0.693], [1.96, 5.881, 2.079], [1.96, 1.96, 2.079], [5.881, 5.881, 2.079], [5.881, 1.96, 2.079], [1.96, 0.0, 3.465], [1.96, 3.921, 3.465], [5.881, 0.0, 3.465], [5.881, 3.921, 3.465], [3.921, 3.921, 4.852], [3.921, 0.0, 4.852], [7.841, 3.921, 4.852], [7.841, 0.0, 4.852], [3.92, 5.88, 6.244], [3.92, 1.959, 6.244], [7.841, 5.88, 6.245], [7.841, 1.959, 6.245], [1.959, 5.876, 7.639], [5.88, 5.877, 7.639], [1.959, 1.956, 7.639], [5.88, 1.956, 7.639], [1.962, 7.836, 9.024], [5.883, 3.915, 9.025], [1.962, 3.915, 9.025], [5.883, 7.836, 9.026], [0.002, 7.84, 10.458], [3.921, 7.841, 10.458], [0.0, 3.92, 10.458], [3.922, 3.92, 10.458], [0.005, 5.88, 11.907], [3.925, 5.88, 11.907], [3.925, 1.96, 11.907], [0.005, 1.96, 11.907], [5.885, 7.84, 12.113], [1.964, 3.919, 12.116], [1.965, 7.84, 12.12], [5.884, 3.919, 12.12], [3.928, 7.84, 13.734], [0.004, 7.839, 13.734], [0.005, 3.919, 13.734], [3.924, 3.919, 13.734], [5.888, 5.879, 13.767], [5.888, 1.954, 13.767], [1.967, 5.876, 13.767], [1.967, 1.957, 13.767], [5.888, 7.839, 15.488], [3.929, 5.88, 15.489], [5.888, 3.918, 15.486], [3.929, 1.959, 15.489], [1.968, 7.839, 15.486], [0.008, 5.88, 15.489], [1.968, 3.918, 15.488], [0.008, 1.959, 15.489], [3.928, 7.84, 17.231], [5.89, 5.878, 17.234], [3.928, 3.919, 17.231], [5.89, 1.958, 17.234], [0.008, 7.84, 17.231], [1.97, 5.879, 17.233], [0.007, 3.919, 17.231], [1.97, 1.958, 17.233], [5.89, 7.84, 18.977], [3.931, 5.88, 18.977], [5.89, 3.919, 18.977], [3.931, 1.96, 18.977], [1.97, 7.84, 18.977], [0.01, 5.88, 18.977], [1.97, 3.919, 18.977], [0.01, 1.959, 18.977], [3.93, 7.841, 20.719], [5.892, 5.879, 20.722], [3.93, 3.92, 20.72], [5.892, 1.959, 20.722], [0.009, 7.84, 20.719], [1.972, 5.879, 20.722], [0.009, 3.92, 20.72], [1.972, 1.959, 20.722], [5.892, 7.841, 22.465], [3.933, 5.881, 22.464], [5.892, 3.92, 22.466], [3.933, 1.96, 22.464], [1.971, 7.841, 22.465], [0.012, 5.881, 22.464], [1.972, 3.92, 22.466], [0.012, 1.96, 22.464]]}, "structure_relaxed_in_r2scan": {"lattice_angstrom": [[7.841, 0.0, 0.0], [0.0, 7.841, 0.0], [-1.95, -1.965, 39.343]], "species": ["Cu", "Cu", "Cu", "Cu", "Cu", "Cu", "Cu", "Cu", "Cu", "Cu", "Cu", "Cu", "Au", "Au", "Au", "Au", "Si", "Si", "Si", "Si", "Ge", "Ge", "Ge", "Ge", "Si", "Si", "Si", "Si", "Ge", "Ge", "Ge", "Ge", "Si", "Si", "Si", "Si", "Ge", "Ge", "Ge", "Ge", "Si", "Si", "Si", "Si", "Ge", "Ge", "Ge", "Ge", "Si", "Si", "Si", "Si", "Ge", "Ge", "Ge", "Ge", "Si", "Si", "Si", "Si", "Ge", "Ge", "Ge", "Ge", "Si", "Si", "Si", "Si", "Ge", "Ge", "Ge", "Ge", "Si", "Si", "Si", "Si", "Ge", "Ge", "Ge", "Ge", "Si", "Si", "Si", "Si", "Au", "Au", "Au", "Au", "Cu", "Cu", "Cu", "Cu", "Cu", "Cu", "Cu", "Cu", "Cu", "Cu", "Cu", "Cu", "Cu", "Au", "Cu", "Au", "Cu", "Au", "Cu", "Au", "Cu", "Cu", "Cu", "Cu", "Cu", "Cu", "Cu", "Cu", "Cu", "Au", "Cu", "Au", "Cu", "Au", "Cu", "Au", "Cu", "Cu", "Cu", "Cu", "Cu", "Cu", "Cu", "Cu", "Cu", "Au", "Cu", "Au", "Cu", "Au", "Cu", "Au"], "cartesian_positions_angstrom": [[5.884, 5.884, -15.158], [1.962, 5.884, -15.158], [1.96, 1.963, -15.157], [5.879, 1.963, -15.157], [3.922, 3.922, -15.125], [7.843, 3.924, -15.125], [7.843, 7.846, -15.125], [3.922, 7.845, -15.125], [7.844, 5.885, -13.508], [3.923, 5.885, -13.508], [3.921, 1.964, -13.504], [7.842, 1.965, -13.505], [5.881, 3.924, -13.299], [1.961, 3.924, -13.299], [1.961, 7.843, -13.299], [5.881, 7.843, -13.299], [7.842, 3.926, -11.85], [7.842, 7.846, -11.85], [3.921, 3.926, -11.85], [3.921, 7.846, -11.85], [7.843, 1.965, -10.418], [3.922, 5.886, -10.417], [3.922, 1.965, -10.418], [7.843, 5.886, -10.417], [1.961, 5.886, -9.031], [5.882, 1.965, -9.032], [5.882, 5.886, -9.031], [1.962, 1.965, -9.032], [5.882, 7.845, -7.636], [5.882, 3.924, -7.636], [1.961, 3.924, -7.636], [1.962, 7.845, -7.636], [3.92, 3.922, -6.243], [3.92, 0.001, -6.242], [0.001, 3.922, -6.243], [0.001, 0.002, -6.243], [3.921, 5.881, -4.852], [3.921, 1.96, -4.852], [0.0, 5.881, -4.852], [0.0, 1.96, -4.852], [5.881, 1.96, -3.465], [5.881, 5.881, -3.465], [1.96, 1.96, -3.465], [1.96, 5.881, -3.465], [5.881, 3.921, -2.079], [5.881, 0.0, -2.079], [1.96, 3.921, -2.079], [1.96, 0.0, -2.079], [0.0, 0.0, -0.693], [0.0, 3.921, -0.693], [3.921, 0.0, -0.693], [3.921, 3.921, -0.693], [0.0, 1.96, 0.693], [0.0, 5.881, 0.693], [3.921, 1.96, 0.693], [3.921, 5.881, 0.693], [1.96, 5.881, 2.079], [1.96, 1.96, 2.079], [5.881, 5.881, 2.079], [5.881, 1.96, 2.079], [1.96, 0.0, 3.465], [1.96, 3.921, 3.465], [5.881, 0.0, 3.465], [5.881, 3.921, 3.465], [3.921, 3.921, 4.852], [3.921, 0.0, 4.852], [7.841, 3.921, 4.852], [7.841, 0.0, 4.852], [3.92, 5.88, 6.244], [3.92, 1.959, 6.244], [7.841, 5.88, 6.245], [7.841, 1.959, 6.245], [1.959, 5.876, 7.639], [5.88, 5.877, 7.639], [1.959, 1.956, 7.639], [5.88, 1.956, 7.639], [1.962, 7.836, 9.024], [5.883, 3.915, 9.025], [1.962, 3.915, 9.025], [5.883, 7.836, 9.026], [0.002, 7.84, 10.458], [3.921, 7.841, 10.458], [0.0, 3.92, 10.458], [3.922, 3.92, 10.458], [0.005, 5.88, 11.907], [3.925, 5.88, 11.907], [3.925, 1.96, 11.907], [0.005, 1.96, 11.907], [5.885, 7.84, 12.113], [1.964, 3.919, 12.116], [1.965, 7.84, 12.12], [5.884, 3.919, 12.12], [3.928, 7.84, 13.734], [0.004, 7.839, 13.734], [0.005, 3.919, 13.734], [3.924, 3.919, 13.734], [5.888, 5.879, 13.767], [5.888, 1.954, 13.767], [1.967, 5.876, 13.767], [1.967, 1.957, 13.767], [5.888, 7.839, 15.488], [3.929, 5.88, 15.489], [5.888, 3.918, 15.486], [3.929, 1.959, 15.489], [1.968, 7.839, 15.486], [0.008, 5.88, 15.489], [1.968, 3.918, 15.488], [0.008, 1.959, 15.489], [3.928, 7.84, 17.231], [5.89, 5.878, 17.234], [3.928, 3.919, 17.231], [5.89, 1.958, 17.234], [0.008, 7.84, 17.231], [1.97, 5.879, 17.233], [0.007, 3.919, 17.231], [1.97, 1.958, 17.233], [5.89, 7.84, 18.977], [3.931, 5.88, 18.977], [5.89, 3.919, 18.977], [3.931, 1.96, 18.977], [1.97, 7.84, 18.977], [0.01, 5.88, 18.977], [1.97, 3.919, 18.977], [0.01, 1.959, 18.977], [3.93, 7.841, 20.719], [5.892, 5.879, 20.722], [3.93, 3.92, 20.72], [5.892, 1.959, 20.722], [0.009, 7.84, 20.719], [1.972, 5.879, 20.722], [0.009, 3.92, 20.72], [1.972, 1.959, 20.722], [5.892, 7.841, 22.465], [3.933, 5.881, 22.464], [5.892, 3.92, 22.466], [3.933, 1.96, 22.464], [1.971, 7.841, 22.465], [0.012, 5.881, 22.464], [1.972, 3.92, 22.466], [0.012, 1.96, 22.464]]}}, {"contact_face": "(210)", "contact_strains_percent": [5.0, -6.1], "area_angstrom2": 61.5, "formula": "Au17Cu47Ge36Si40", "electron_barrier_eV": 0.64, "hole_barrier_eV": 0.39, "interface_energy_J_per_m2": 0.63, "k_mesh": [4, 4, 1], "largest_force_eV_per_angstrom": 0.037, "relaxation_settled": true, "thickest_mixed_layer_angstrom": 0.0, "contact_atoms": 64, "contact_atoms_over_3.6_angstrom_from_the_semiconductors": 39, "structure_from_the_learned_potential": {"lattice_angstrom": [[7.841, 0.0, 0.0], [0.0, 7.841, 0.0], [-3.919, -0.408, 39.902]], "species": ["Au", "Cu", "Cu", "Au", "Cu", "Cu", "Cu", "Cu", "Cu", "Cu", "Au", "Au", "Cu", "Cu", "Cu", "Au", "Si", "Si", "Si", "Si", "Ge", "Ge", "Ge", "Ge", "Si", "Si", "Si", "Si", "Ge", "Ge", "Ge", "Ge", "Si", "Si", "Si", "Si", "Ge", "Ge", "Ge", "Ge", "Si", "Si", "Si", "Si", "Ge", "Ge", "Ge", "Ge", "Si", "Si", "Si", "Si", "Ge", "Ge", "Ge", "Ge", "Si", "Si", "Si", "Si", "Ge", "Ge", "Ge", "Ge", "Si", "Si", "Si", "Si", "Ge", "Ge", "Ge", "Ge", "Si", "Si", "Si", "Si", "Ge", "Ge", "Ge", "Ge", "Si", "Si", "Si", "Si", "Ge", "Ge", "Ge", "Ge", "Si", "Si", "Si", "Si", "Au", "Au", "Cu", "Cu", "Cu", "Cu", "Cu", "Cu", "Au", "Au", "Cu", "Cu", "Cu", "Cu", "Cu", "Cu", "Cu", "Cu", "Au", "Au", "Cu", "Cu", "Cu", "Cu", "Cu", "Cu", "Au", "Au", "Cu", "Cu", "Cu", "Cu", "Cu", "Cu", "Au", "Au", "Cu", "Cu", "Cu", "Cu", "Cu", "Cu", "Au", "Au", "Cu", "Cu", "Cu", "Cu"], "cartesian_positions_angstrom": [[5.88, 6.543, -15.517], [7.823, 2.604, -15.4], [3.939, 2.602, -15.4], [1.96, 6.487, -15.388], [7.797, 4.973, -14.585], [3.964, 4.973, -14.584], [1.959, 1.195, -14.637], [5.88, 1.152, -14.515], [3.947, 7.436, -13.949], [7.812, 7.435, -13.949], [1.959, 3.716, -13.471], [5.881, 3.566, -13.467], [0.056, 1.849, -12.992], [3.863, 1.85, -12.992], [5.876, 6.117, -12.942], [1.959, 7.833, -12.323], [3.922, 4.064, -12.019], [7.838, 4.064, -12.019], [7.169, 7.802, -11.72], [4.589, 7.804, -11.718], [7.773, 2.06, -10.466], [3.988, 2.061, -10.466], [7.814, 5.878, -10.4], [3.95, 5.877, -10.4], [1.96, 1.944, -9.145], [1.961, 5.892, -9.046], [5.881, 2.029, -9.003], [5.881, 5.818, -8.966], [1.961, 3.895, -7.682], [1.961, 0.02, -7.671], [5.882, 7.848, -7.66], [5.882, 3.914, -7.545], [3.891, 3.916, -6.231], [3.923, 0.006, -6.261], [0.03, 3.916, -6.232], [-0.002, 0.006, -6.261], [3.921, 5.881, -4.852], [3.921, 1.96, -4.852], [0.0, 5.881, -4.852], [0.0, 1.96, -4.852], [5.881, 1.96, -3.465], [5.881, 5.881, -3.465], [1.96, 1.96, -3.465], [1.96, 5.881, -3.465], [5.881, 3.921, -2.079], [5.881, 0.0, -2.079], [1.96, 3.921, -2.079], [1.96, 0.0, -2.079], [0.0, 0.0, -0.693], [0.0, 3.921, -0.693], [3.921, 0.0, -0.693], [3.921, 3.921, -0.693], [0.0, 1.96, 0.693], [0.0, 5.881, 0.693], [3.921, 1.96, 0.693], [3.921, 5.881, 0.693], [1.96, 5.881, 2.079], [1.96, 1.96, 2.079], [5.881, 5.881, 2.079], [5.881, 1.96, 2.079], [1.96, 0.0, 3.465], [1.96, 3.921, 3.465], [5.881, 0.0, 3.465], [5.881, 3.921, 3.465], [3.921, 3.921, 4.852], [3.921, 0.0, 4.852], [7.841, 3.921, 4.852], [7.841, 0.0, 4.852], [3.887, 5.885, 6.225], [3.919, 1.953, 6.259], [7.874, 5.885, 6.227], [7.842, 1.953, 6.261], [5.879, 5.892, 7.525], [5.878, 1.942, 7.662], [1.96, 1.943, 7.673], [1.961, 5.885, 7.686], [5.883, 3.997, 8.932], [5.88, 7.748, 8.995], [1.96, 3.9, 9.075], [1.957, 0.002, 9.127], [7.78, 3.94, 10.396], [3.983, 3.942, 10.394], [3.977, 7.775, 10.478], [7.78, 7.776, 10.48], [4.597, 1.961, 11.598], [7.161, 1.96, 11.602], [7.825, 5.808, 11.93], [3.932, 5.808, 11.93], [1.956, 6.142, 13.434], [5.877, 6.104, 13.462], [0.007, 2.314, 13.851], [3.911, 2.315, 13.848], [1.961, 0.68, 14.137], [5.882, 0.613, 14.264], [-0.01, 4.668, 14.261], [3.929, 4.667, 14.262], [1.958, 3.124, 14.988], [5.878, 3.101, 15.061], [0.028, 7.096, 15.227], [3.894, 7.095, 15.226], [1.962, 5.506, 15.943], [5.882, 5.516, 15.959], [-0.009, 1.576, 16.102], [3.931, 1.576, 16.1], [1.961, 0.084, 16.854], [5.882, 0.081, 16.902], [0.001, 4.036, 16.87], [3.921, 4.036, 16.87], [0.001, 6.43, 17.701], [3.922, 6.43, 17.7], [5.882, 2.526, 17.709], [1.961, 2.516, 17.673], [5.88, 4.937, 18.529], [1.96, 4.927, 18.514], [0.003, 1.003, 18.567], [3.919, 1.004, 18.566], [0.006, 3.416, 19.4], [3.917, 3.416, 19.4], [5.882, 7.327, 19.423], [1.962, 7.324, 19.386], [5.881, 1.911, 20.233], [1.96, 1.902, 20.235], [-0.002, 5.814, 20.249], [3.924, 5.814, 20.249], [0.003, 0.404, 21.067], [3.921, 0.404, 21.067], [5.882, 4.305, 21.114], [1.962, 4.308, 21.093], [5.881, 6.72, 21.953], [1.96, 6.729, 21.889], [0.013, 2.803, 21.951], [3.91, 2.803, 21.95], [-0.01, 5.186, 22.802], [3.933, 5.186, 22.802], [5.882, 1.317, 22.75], [1.962, 1.282, 22.783], [5.882, 3.664, 23.727], [1.96, 3.671, 23.684], [-0.026, 7.629, 23.545], [3.95, 7.628, 23.546]]}, "structure_relaxed_in_r2scan": {"lattice_angstrom": [[7.841, 0.0, 0.0], [0.0, 7.841, 0.0], [-3.919, -0.414, 39.912]], "species": ["Au", "Cu", "Cu", "Au", "Cu", "Cu", "Cu", "Cu", "Cu", "Cu", "Au", "Au", "Cu", "Cu", "Cu", "Au", "Si", "Si", "Si", "Si", "Ge", "Ge", "Ge", "Ge", "Si", "Si", "Si", "Si", "Ge", "Ge", "Ge", "Ge", "Si", "Si", "Si", "Si", "Ge", "Ge", "Ge", "Ge", "Si", "Si", "Si", "Si", "Ge", "Ge", "Ge", "Ge", "Si", "Si", "Si", "Si", "Ge", "Ge", "Ge", "Ge", "Si", "Si", "Si", "Si", "Ge", "Ge", "Ge", "Ge", "Si", "Si", "Si", "Si", "Ge", "Ge", "Ge", "Ge", "Si", "Si", "Si", "Si", "Ge", "Ge", "Ge", "Ge", "Si", "Si", "Si", "Si", "Ge", "Ge", "Ge", "Ge", "Si", "Si", "Si", "Si", "Au", "Au", "Cu", "Cu", "Cu", "Cu", "Cu", "Cu", "Au", "Au", "Cu", "Cu", "Cu", "Cu", "Cu", "Cu", "Cu", "Cu", "Au", "Au", "Cu", "Cu", "Cu", "Cu", "Cu", "Cu", "Au", "Au", "Cu", "Cu", "Cu", "Cu", "Cu", "Cu", "Au", "Au", "Cu", "Cu", "Cu", "Cu", "Cu", "Cu", "Au", "Au", "Cu", "Cu", "Cu", "Cu"], "cartesian_positions_angstrom": [[5.881, 6.552, -15.544], [7.813, 2.599, -15.402], [3.949, 2.599, -15.402], [1.961, 6.495, -15.405], [7.801, 4.987, -14.61], [3.961, 4.987, -14.609], [1.96, 1.197, -14.65], [5.881, 1.146, -14.499], [3.936, 7.441, -13.984], [7.826, 7.44, -13.984], [1.96, 3.727, -13.484], [5.881, 3.579, -13.467], [0.082, 1.851, -12.991], [3.839, 1.851, -12.99], [5.881, 6.142, -12.976], [1.96, 7.816, -12.359], [3.92, 4.055, -12.014], [7.842, 4.054, -12.013], [7.179, 7.796, -11.727], [4.584, 7.797, -11.727], [7.775, 2.061, -10.458], [3.988, 2.061, -10.458], [7.811, 5.861, -10.396], [3.952, 5.862, -10.397], [1.961, 1.944, -9.127], [1.961, 5.882, -9.036], [5.881, 2.034, -8.996], [5.882, 5.815, -8.958], [1.961, 3.893, -7.68], [1.961, 0.017, -7.668], [5.881, 7.852, -7.665], [5.881, 3.915, -7.541], [3.892, 3.916, -6.23], [3.922, 0.006, -6.26], [0.029, 3.916, -6.23], [-0.001, 0.006, -6.26], [3.921, 5.881, -4.852], [3.921, 1.96, -4.852], [0.0, 5.881, -4.852], [0.0, 1.96, -4.852], [5.881, 1.96, -3.465], [5.881, 5.881, -3.465], [1.96, 1.96, -3.465], [1.96, 5.881, -3.465], [5.881, 3.921, -2.079], [5.881, 0.0, -2.079], [1.96, 3.921, -2.079], [1.96, 0.0, -2.079], [0.0, 0.0, -0.693], [0.0, 3.921, -0.693], [3.921, 0.0, -0.693], [3.921, 3.921, -0.693], [0.0, 1.96, 0.693], [0.0, 5.881, 0.693], [3.921, 1.96, 0.693], [3.921, 5.881, 0.693], [1.96, 5.881, 2.079], [1.96, 1.96, 2.079], [5.881, 5.881, 2.079], [5.881, 1.96, 2.079], [1.96, 0.0, 3.465], [1.96, 3.921, 3.465], [5.881, 0.0, 3.465], [5.881, 3.921, 3.465], [3.921, 3.921, 4.852], [3.921, 0.0, 4.852], [7.841, 3.921, 4.852], [7.841, 0.0, 4.852], [3.884, 5.884, 6.23], [3.921, 1.952, 6.266], [7.878, 5.884, 6.23], [7.84, 1.952, 6.266], [5.88, 5.889, 7.525], [5.88, 1.939, 7.674], [1.96, 1.935, 7.677], [1.96, 5.885, 7.691], [5.882, 3.998, 8.942], [5.881, 7.739, 9.007], [1.96, 3.899, 9.069], [1.959, -0.006, 9.134], [7.788, 3.944, 10.392], [3.973, 3.944, 10.392], [3.974, 7.775, 10.483], [7.786, 7.776, 10.485], [4.598, 1.962, 11.593], [7.163, 1.963, 11.594], [7.822, 5.809, 11.95], [3.939, 5.809, 11.949], [1.96, 6.157, 13.469], [5.881, 6.116, 13.495], [0.009, 2.291, 13.846], [3.912, 2.291, 13.846], [1.961, 0.695, 14.071], [5.882, 0.629, 14.209], [-0.011, 4.642, 14.267], [3.933, 4.641, 14.267], [1.96, 3.107, 14.993], [5.881, 3.086, 15.086], [0.027, 7.117, 15.206], [3.896, 7.117, 15.207], [1.962, 5.504, 15.94], [5.882, 5.514, 15.965], [-0.024, 1.609, 16.115], [3.947, 1.609, 16.115], [1.962, 0.108, 16.807], [5.882, 0.1, 16.865], [0.002, 4.052, 16.887], [3.921, 4.052, 16.887], [0.006, 6.444, 17.683], [3.917, 6.444, 17.683], [5.882, 2.534, 17.721], [1.962, 2.522, 17.668], [5.882, 4.939, 18.528], [1.962, 4.929, 18.511], [0.004, 1.015, 18.552], [3.92, 1.015, 18.552], [0.004, 3.431, 19.407], [3.919, 3.431, 19.407], [5.882, 7.341, 19.399], [1.962, 7.342, 19.361], [5.882, 1.918, 20.233], [1.962, 1.912, 20.229], [-0.001, 5.831, 20.247], [3.925, 5.831, 20.247], [0.002, 0.41, 21.054], [3.922, 0.41, 21.054], [5.883, 4.314, 21.11], [1.962, 4.315, 21.092], [5.882, 6.729, 21.932], [1.962, 6.736, 21.863], [0.012, 2.804, 21.957], [3.912, 2.804, 21.957], [-0.01, 5.18, 22.796], [3.934, 5.18, 22.796], [5.883, 1.318, 22.754], [1.962, 1.286, 22.789], [5.883, 3.665, 23.729], [1.962, 3.674, 23.68], [-0.023, 7.618, 23.53], [3.947, 7.618, 23.53]]}}, {"contact_face": "(111)", "contact_strains_percent": [5.0, 1.0], "area_angstrom2": 76.9, "formula": "Au22Cu64Ge40Si45", "electron_barrier_eV": 0.79, "hole_barrier_eV": 0.24, "interface_energy_J_per_m2": 0.85, "k_mesh": [6, 2, 1], "largest_force_eV_per_angstrom": 0.027, "relaxation_settled": true, "thickest_mixed_layer_angstrom": 0.1, "contact_atoms": 86, "contact_atoms_over_3.6_angstrom_from_the_semiconductors": 60, "structure_from_the_learned_potential": {"lattice_angstrom": [[3.921, 3.921, 0.0], [-11.762, 7.841, 0.0], [5.467, -1.757, 38.718]], "species": ["Cu", "Cu", "Cu", "Cu", "Au", "Cu", "Cu", "Cu", "Au", "Cu", "Cu", "Au", "Cu", "Cu", "Cu", "Cu", "Cu", "Cu", "Au", "Au", "Au", "Cu", "Cu", "Cu", "Si", "Si", "Si", "Cu", "Si", "Si", "Ge", "Ge", "Ge", "Ge", "Ge", "Si", "Si", "Si", "Si", "Si", "Ge", "Ge", "Ge", "Ge", "Ge", "Si", "Si", "Si", "Si", "Si", "Ge", "Ge", "Ge", "Ge", "Ge", "Si", "Si", "Si", "Si", "Si", "Ge", "Ge", "Ge", "Ge", "Ge", "Si", "Si", "Si", "Si", "Si", "Ge", "Ge", "Ge", "Ge", "Ge", "Si", "Si", "Si", "Si", "Si", "Ge", "Ge", "Ge", "Ge", "Ge", "Si", "Si", "Si", "Si", "Si", "Ge", "Ge", "Ge", "Ge", "Ge", "Si", "Si", "Si", "Si", "Si", "Ge", "Ge", "Ge", "Ge", "Ge", "Si", "Si", "Au", "Si", "Si", "Si", "Cu", "Cu", "Cu", "Au", "Au", "Cu", "Cu", "Au", "Cu", "Cu", "Cu", "Cu", "Au", "Cu", "Cu", "Au", "Cu", "Cu", "Au", "Cu", "Cu", "Cu", "Cu", "Cu", "Cu", "Cu", "Cu", "Cu", "Cu", "Cu", "Cu", "Cu", "Cu", "Au", "Au", "Au", "Cu", "Cu", "Cu", "Cu", "Cu", "Cu", "Cu", "Cu", "Cu", "Au", "Au", "Au", "Cu", "Cu", "Cu", "Cu", "Cu", "Cu", "Cu", "Cu", "Cu", "Au", "Au", "Au"], "cartesian_positions_angstrom": [[-6.399, 8.44, -15.895], [-8.414, 6.402, -15.881], [2.044, 3.822, -15.819], [-7.054, 11.002, -15.865], [-9.022, 9.079, -15.891], [0.124, 1.913, -15.807], [-0.563, 4.502, -15.75], [-5.801, 5.737, -15.779], [-3.823, 7.74, -15.819], [-3.199, 5.135, -15.735], [-1.234, 7.036, -15.699], [-2.518, 2.501, -15.65], [-7.876, 7.871, -13.915], [-5.444, 7.225, -13.786], [-10.463, 8.607, -13.804], [-8.59, 10.548, -13.723], [-2.023, 4.174, -13.676], [-1.202, 1.237, -13.676], [-5.964, 9.913, -13.724], [0.622, 3.408, -13.65], [-4.729, 4.628, -13.592], [-2.841, 6.712, -13.558], [-7.287, 5.341, -13.572], [-0.186, 5.978, -13.44], [-11.59, 7.919, -11.908], [-6.798, 7.766, -11.869], [-4.287, 7.789, -11.795], [-9.157, 7.923, -11.788], [-3.287, 3.919, -11.689], [-0.74, 3.965, -11.688], [-7.815, 9.807, -10.566], [-7.777, 5.888, -10.494], [-0.115, 1.967, -10.422], [-0.02, 5.888, -10.399], [-3.86, 5.875, -10.367], [1.946, 1.963, -9.13], [-5.863, 9.863, -9.106], [-5.859, 5.827, -9.027], [-1.941, 5.963, -8.967], [-2.007, 1.886, -8.975], [-5.874, 7.862, -7.704], [-9.802, 7.87, -7.674], [-1.963, 3.918, -7.653], [1.961, 3.858, -7.613], [-5.881, 3.948, -7.552], [0.013, -0.003, -6.249], [-3.955, 7.846, -6.238], [-7.831, 7.85, -6.277], [-0.012, 3.908, -6.244], [-3.897, 3.928, -6.225], [0.0, 1.96, -4.852], [-7.841, 5.881, -4.852], [-7.841, 9.802, -4.852], [0.0, 5.881, -4.852], [-3.921, 5.881, -4.852], [-5.881, 9.802, -3.465], [-1.96, 5.881, -3.465], [-5.881, 5.881, -3.465], [1.96, 1.96, -3.465], [-1.96, 1.96, -3.465], [-9.802, 7.841, -2.079], [-5.881, 3.921, -2.079], [-5.881, 7.841, -2.079], [1.96, 3.921, -2.079], [-1.96, 3.921, -2.079], [-3.921, 7.841, -0.693], [0.0, 3.921, -0.693], [-3.921, 3.921, -0.693], [-7.841, 7.841, -0.693], [0.0, 0.0, -0.693], [-7.841, 5.881, 0.693], [0.0, 5.881, 0.693], [-3.921, 5.881, 0.693], [-7.841, 9.802, 0.693], [0.0, 1.96, 0.693], [-1.96, 5.881, 2.079], [1.96, 1.96, 2.079], [-1.96, 1.96, 2.079], [-5.881, 5.881, 2.079], [-5.881, 9.802, 2.079], [-5.881, 3.921, 3.465], [1.96, 3.921, 3.465], [-1.96, 3.921, 3.465], [-5.881, 7.841, 3.465], [-9.802, 7.841, 3.465], [0.0, 3.921, 4.852], [-7.841, 7.841, 4.852], [0.0, 0.0, 4.852], [-3.921, 3.921, 4.852], [-3.921, 7.841, 4.852], [0.002, 5.872, 6.258], [-7.84, 9.808, 6.29], [0.005, 1.966, 6.183], [-3.964, 5.872, 6.22], [-7.817, 5.879, 6.276], [-2.023, 5.818, 7.59], [-1.896, 1.975, 7.601], [1.887, 2.006, 7.626], [-5.844, 9.865, 7.702], [-5.864, 5.856, 7.717], [1.946, 3.975, 8.998], [-1.916, 7.704, 9.038], [-1.956, 3.891, 9.036], [-5.772, 7.883, 9.101], [-9.869, 7.954, 9.098], [-0.006, 4.521, 10.328], [-3.867, 3.158, 10.346], [-7.392, 6.421, 10.499], [-7.926, 11.366, 10.447], [-8.042, 8.856, 10.513], [-3.808, 7.859, 10.55], [-1.982, 3.688, 12.124], [-1.239, 1.025, 12.221], [-10.464, 8.35, 12.265], [0.585, 3.066, 12.252], [-4.565, 4.433, 12.338], [-2.764, 6.456, 12.341], [-5.221, 7.012, 12.384], [-5.901, 9.639, 12.44], [0.14, 5.75, 12.338], [-8.578, 10.209, 12.431], [-7.241, 4.971, 12.594], [-7.98, 7.792, 12.616], [-1.518, 5.228, 14.341], [-0.914, 2.603, 14.371], [1.702, 1.969, 14.448], [3.699, 3.943, 14.496], [1.101, 4.563, 14.411], [-3.451, 3.273, 14.439], [-6.732, 6.568, 14.549], [-4.14, 5.879, 14.496], [-2.111, 7.855, 14.514], [-9.403, 7.192, 14.572], [-7.383, 9.205, 14.587], [-4.834, 8.533, 14.578], [2.19, 3.466, 16.58], [-6.966, 10.689, 16.653], [0.244, 1.528, 16.582], [-8.253, 6.096, 16.645], [-5.618, 5.426, 16.612], [-6.295, 8.06, 16.662], [-2.982, 4.769, 16.526], [-0.399, 4.104, 16.509], [-1.045, 6.695, 16.534], [-8.92, 8.716, 16.632], [-3.657, 7.387, 16.593], [-2.354, 2.147, 16.547], [-10.407, 8.247, 18.751], [-7.8, 7.598, 18.746], [-8.453, 10.196, 18.752], [-5.161, 6.927, 18.701], [-2.528, 6.253, 18.663], [-7.122, 4.975, 18.698], [0.07, 5.597, 18.654], [-1.249, 1.038, 18.702], [-1.878, 3.646, 18.652], [-5.84, 9.564, 18.749], [-4.482, 4.293, 18.648], [0.716, 3.0, 18.702], [-7.351, 9.076, 20.877], [-4.708, 8.436, 20.784], [-9.284, 7.142, 20.872], [-2.06, 7.766, 20.737], [-3.363, 3.166, 20.748], [-4.034, 5.795, 20.753], [-0.763, 2.527, 20.816], [1.816, 1.88, 20.9], [1.176, 4.475, 20.818], [-6.657, 6.471, 20.816], [-1.416, 5.134, 20.776], [3.779, 3.845, 20.855]]}, "structure_relaxed_in_r2scan": {"lattice_angstrom": [[3.921, 3.921, 0.0], [-11.762, 7.841, 0.0], [5.481, -1.747, 38.697]], "species": ["Cu", "Cu", "Cu", "Cu", "Au", "Cu", "Cu", "Cu", "Au", "Cu", "Cu", "Au", "Cu", "Cu", "Cu", "Cu", "Cu", "Cu", "Au", "Au", "Au", "Cu", "Cu", "Cu", "Si", "Si", "Si", "Cu", "Si", "Si", "Ge", "Ge", "Ge", "Ge", "Ge", "Si", "Si", "Si", "Si", "Si", "Ge", "Ge", "Ge", "Ge", "Ge", "Si", "Si", "Si", "Si", "Si", "Ge", "Ge", "Ge", "Ge", "Ge", "Si", "Si", "Si", "Si", "Si", "Ge", "Ge", "Ge", "Ge", "Ge", "Si", "Si", "Si", "Si", "Si", "Ge", "Ge", "Ge", "Ge", "Ge", "Si", "Si", "Si", "Si", "Si", "Ge", "Ge", "Ge", "Ge", "Ge", "Si", "Si", "Si", "Si", "Si", "Ge", "Ge", "Ge", "Ge", "Ge", "Si", "Si", "Si", "Si", "Si", "Ge", "Ge", "Ge", "Ge", "Ge", "Si", "Si", "Au", "Si", "Si", "Si", "Cu", "Cu", "Cu", "Au", "Au", "Cu", "Cu", "Au", "Cu", "Cu", "Cu", "Cu", "Au", "Cu", "Cu", "Au", "Cu", "Cu", "Au", "Cu", "Cu", "Cu", "Cu", "Cu", "Cu", "Cu", "Cu", "Cu", "Cu", "Cu", "Cu", "Cu", "Cu", "Au", "Au", "Au", "Cu", "Cu", "Cu", "Cu", "Cu", "Cu", "Cu", "Cu", "Cu", "Au", "Au", "Au", "Cu", "Cu", "Cu", "Cu", "Cu", "Cu", "Cu", "Cu", "Cu", "Au", "Au", "Au"], "cartesian_positions_angstrom": [[-6.395, 8.452, -15.892], [-8.417, 6.403, -15.867], [2.045, 3.811, -15.813], [-7.058, 11.002, -15.86], [-9.026, 9.076, -15.876], [0.129, 1.904, -15.793], [-0.566, 4.498, -15.744], [-5.792, 5.734, -15.764], [-3.831, 7.734, -15.802], [-3.184, 5.141, -15.725], [-1.24, 7.021, -15.695], [-2.505, 2.486, -15.656], [-7.86, 7.877, -13.907], [-5.437, 7.218, -13.759], [-10.449, 8.606, -13.786], [-8.601, 10.551, -13.728], [-2.031, 4.156, -13.672], [-1.21, 1.237, -13.666], [-5.967, 9.908, -13.711], [0.603, 3.407, -13.641], [-4.718, 4.616, -13.581], [-2.847, 6.705, -13.563], [-7.283, 5.322, -13.598], [-0.191, 5.963, -13.504], [-11.591, 7.902, -11.89], [-6.795, 7.779, -11.824], [-4.299, 7.792, -11.748], [-9.166, 7.86, -11.784], [-3.29, 3.924, -11.663], [-0.753, 3.971, -11.665], [-7.822, 9.799, -10.546], [-7.779, 5.884, -10.466], [-0.108, 1.968, -10.422], [-0.023, 5.887, -10.385], [-3.862, 5.871, -10.341], [1.942, 1.968, -9.106], [-5.872, 9.854, -9.08], [-5.858, 5.824, -8.999], [-1.937, 5.972, -8.946], [-2.002, 1.885, -8.972], [-5.872, 7.858, -7.692], [-9.81, 7.868, -7.667], [-1.959, 3.919, -7.66], [1.964, 3.866, -7.606], [-5.878, 3.947, -7.53], [0.011, -0.002, -6.241], [-3.951, 7.846, -6.23], [-7.836, 7.85, -6.272], [-0.01, 3.907, -6.243], [-3.89, 3.929, -6.222], [0.0, 1.96, -4.852], [-7.841, 5.881, -4.852], [-7.841, 9.802, -4.852], [0.0, 5.881, -4.852], [-3.921, 5.881, -4.852], [-5.881, 9.802, -3.465], [-1.96, 5.881, -3.465], [-5.881, 5.881, -3.465], [1.96, 1.96, -3.465], [-1.96, 1.96, -3.465], [-9.802, 7.841, -2.079], [-5.881, 3.921, -2.079], [-5.881, 7.841, -2.079], [1.96, 3.921, -2.079], [-1.96, 3.921, -2.079], [-3.921, 7.841, -0.693], [0.0, 3.921, -0.693], [-3.921, 3.921, -0.693], [-7.841, 7.841, -0.693], [0.0, 0.0, -0.693], [-7.841, 5.881, 0.693], [0.0, 5.881, 0.693], [-3.921, 5.881, 0.693], [-7.841, 9.802, 0.693], [0.0, 1.96, 0.693], [-1.96, 5.881, 2.079], [1.96, 1.96, 2.079], [-1.96, 1.96, 2.079], [-5.881, 5.881, 2.079], [-5.881, 9.802, 2.079], [-5.881, 3.921, 3.465], [1.96, 3.921, 3.465], [-1.96, 3.921, 3.465], [-5.881, 7.841, 3.465], [-9.802, 7.841, 3.465], [0.0, 3.921, 4.852], [-7.841, 7.841, 4.852], [0.0, 0.0, 4.852], [-3.921, 3.921, 4.852], [-3.921, 7.841, 4.852], [0.002, 5.873, 6.262], [-7.837, 9.809, 6.292], [0.006, 1.966, 6.171], [-3.953, 5.876, 6.212], [-7.817, 5.874, 6.276], [-2.021, 5.815, 7.586], [-1.887, 1.98, 7.582], [1.887, 2.001, 7.609], [-5.846, 9.854, 7.697], [-5.851, 5.844, 7.695], [1.944, 3.976, 8.971], [-1.909, 7.703, 9.03], [-1.957, 3.887, 9.029], [-5.769, 7.86, 9.089], [-9.865, 7.946, 9.083], [0.005, 4.52, 10.3], [-3.863, 3.14, 10.333], [-7.42, 6.432, 10.489], [-7.924, 11.362, 10.404], [-8.034, 8.873, 10.49], [-3.811, 7.873, 10.527], [-2.016, 3.677, 12.21], [-1.251, 1.028, 12.238], [-10.485, 8.363, 12.277], [0.562, 3.085, 12.253], [-4.576, 4.421, 12.331], [-2.773, 6.453, 12.332], [-5.227, 7.014, 12.381], [-5.912, 9.645, 12.428], [0.108, 5.742, 12.341], [-8.588, 10.227, 12.413], [-7.245, 4.978, 12.584], [-7.992, 7.816, 12.625], [-1.538, 5.252, 14.356], [-0.927, 2.603, 14.383], [1.701, 1.985, 14.441], [3.695, 3.942, 14.484], [1.107, 4.584, 14.408], [-3.457, 3.274, 14.437], [-6.736, 6.574, 14.536], [-4.152, 5.887, 14.49], [-2.115, 7.87, 14.511], [-9.407, 7.193, 14.57], [-7.37, 9.214, 14.593], [-4.836, 8.535, 14.575], [2.182, 3.473, 16.574], [-6.977, 10.701, 16.653], [0.241, 1.535, 16.567], [-8.242, 6.104, 16.637], [-5.614, 5.424, 16.61], [-6.299, 8.051, 16.657], [-2.991, 4.764, 16.528], [-0.398, 4.105, 16.495], [-1.042, 6.702, 16.54], [-8.925, 8.721, 16.62], [-3.657, 7.386, 16.589], [-2.359, 2.15, 16.556], [-10.397, 8.254, 18.742], [-7.801, 7.601, 18.743], [-8.457, 10.191, 18.742], [-5.154, 6.924, 18.697], [-2.523, 6.251, 18.65], [-7.123, 4.98, 18.69], [0.068, 5.592, 18.654], [-1.245, 1.041, 18.692], [-1.87, 3.654, 18.646], [-5.84, 9.567, 18.728], [-4.478, 4.292, 18.656], [0.714, 2.997, 18.694], [-7.336, 9.084, 20.864], [-4.706, 8.441, 20.769], [-9.283, 7.139, 20.856], [-2.064, 7.766, 20.728], [-3.346, 3.161, 20.735], [-4.025, 5.802, 20.752], [-0.754, 2.529, 20.816], [1.819, 1.881, 20.898], [1.186, 4.468, 20.81], [-6.654, 6.475, 20.804], [-1.406, 5.133, 20.774], [3.786, 3.847, 20.834]]}}, {"contact_face": "(110)", "contact_strains_percent": [5.0, -1.0], "area_angstrom2": 61.5, "formula": "Au18Cu49Ge32Si32", "electron_barrier_eV": 0.64, "hole_barrier_eV": 0.4, "interface_energy_J_per_m2": 0.97, "rough_electron_barriers_at_the_semiconductors_upper_and_lower_faces_from_the_field_in_its_middle_eV": [0.56, 0.71], "k_mesh": [6, 2, 1], "largest_force_eV_per_angstrom": 0.031, "relaxation_settled": true, "thickest_mixed_layer_angstrom": 1.4, "contact_atoms": 67, "contact_atoms_over_3.6_angstrom_from_the_semiconductors": 43, "structure_from_the_learned_potential": {"lattice_angstrom": [[3.921, 3.921, 0.0], [-7.841, 7.841, 0.0], [3.442, -1.655, 36.811]], "species": ["Au", "Cu", "Cu", "Cu", "Au", "Au", "Cu", "Cu", "Cu", "Cu", "Cu", "Cu", "Cu", "Cu", "Au", "Ge", "Au", "Cu", "Cu", "Au", "Ge", "Ge", "Ge", "Si", "Si", "Si", "Si", "Ge", "Ge", "Ge", "Ge", "Si", "Si", "Si", "Si", "Ge", "Ge", "Ge", "Ge", "Si", "Si", "Si", "Si", "Ge", "Ge", "Ge", "Ge", "Si", "Si", "Si", "Si", "Ge", "Ge", "Ge", "Ge", "Si", "Si", "Si", "Si", "Ge", "Ge", "Ge", "Ge", "Si", "Si", "Si", "Si", "Ge", "Ge", "Ge", "Ge", "Si", "Si", "Si", "Si", "Ge", "Ge", "Ge", "Ge", "Si", "Si", "Si", "Si", "Au", "Au", "Cu", "Cu", "Cu", "Au", "Cu", "Cu", "Cu", "Cu", "Cu", "Cu", "Au", "Cu", "Cu", "Au", "Cu", "Au", "Cu", "Cu", "Cu", "Cu", "Cu", "Cu", "Cu", "Cu", "Cu", "Au", "Au", "Au", "Cu", "Cu", "Cu", "Cu", "Cu", "Cu", "Cu", "Cu", "Cu", "Au", "Au", "Au", "Cu", "Cu", "Cu", "Cu", "Cu", "Cu"], "cartesian_positions_angstrom": [[-4.128, 4.231, -14.622], [-4.819, 8.827, -14.596], [-2.144, 6.176, -14.609], [0.464, 3.558, -14.558], [-6.736, 6.865, -14.586], [-1.499, 1.631, -14.518], [-2.531, 8.396, -13.44], [0.081, 5.783, -13.328], [-1.83, 4.009, -13.302], [-4.379, 6.537, -13.29], [2.702, 3.244, -13.265], [0.767, 1.35, -13.175], [-2.018, 6.299, -12.114], [-6.637, 7.0, -12.005], [-4.699, 8.814, -11.993], [-3.89, 4.019, -11.927], [0.401, 3.598, -11.889], [-1.734, 1.861, -11.841], [-2.23, 8.606, -11.013], [-4.018, 6.318, -10.514], [0.18, 1.204, -10.512], [-0.015, 5.699, -10.49], [-3.932, 10.293, -10.021], [-1.893, 1.885, -9.183], [-2.045, 5.932, -9.172], [1.868, 1.938, -8.946], [-5.778, 5.93, -8.899], [-1.956, 3.914, -7.782], [-1.91, 7.81, -7.631], [1.868, 3.948, -7.63], [-5.836, 7.868, -7.513], [3.878, 3.922, -6.246], [-0.07, 3.936, -6.259], [-3.867, 3.905, -6.274], [-3.858, 7.843, -6.213], [0.0, 1.96, -4.852], [0.0, 5.881, -4.852], [-3.921, 5.881, -4.852], [-3.921, 9.802, -4.852], [-1.96, 9.802, -3.465], [1.96, 1.96, -3.465], [-1.96, 1.96, -3.465], [-1.96, 5.881, -3.465], [-5.881, 7.841, -2.079], [1.96, 3.921, -2.079], [-1.96, 3.921, -2.079], [-1.96, 7.841, -2.079], [-3.921, 3.921, -0.693], [-3.921, 7.841, -0.693], [3.921, 3.921, -0.693], [0.0, 3.921, -0.693], [-3.921, 5.881, 0.693], [-3.921, 9.802, 0.693], [0.0, 1.96, 0.693], [0.0, 5.881, 0.693], [-1.96, 1.96, 2.079], [-1.96, 5.881, 2.079], [-5.881, 5.881, 2.079], [1.96, 1.96, 2.079], [-1.96, 3.921, 3.465], [-1.96, 7.841, 3.465], [-5.881, 7.841, 3.465], [1.96, 3.921, 3.465], [3.921, 3.921, 4.852], [0.0, 3.921, 4.852], [0.0, 7.841, 4.852], [-3.921, 7.841, 4.852], [0.066, 1.951, 6.224], [0.002, 5.881, 6.238], [-3.989, 5.885, 6.223], [-3.92, 9.802, 6.295], [-2.031, 5.884, 7.559], [-1.89, 1.956, 7.564], [-5.883, 5.875, 7.726], [1.961, 1.963, 7.723], [-1.941, 3.922, 8.911], [-1.9, 7.764, 9.032], [1.894, 3.989, 9.03], [-5.866, 7.839, 9.124], [0.148, 7.108, 10.28], [-0.143, 4.679, 10.327], [-0.146, 0.166, 10.557], [-3.768, 7.726, 10.587], [-0.559, 2.452, 11.626], [-3.437, 5.353, 11.637], [1.646, 4.114, 11.68], [-4.008, 9.819, 11.796], [-1.622, 7.414, 11.724], [-5.899, 7.77, 11.856], [0.912, 6.879, 12.786], [-0.969, 4.841, 12.776], [-3.647, 7.53, 13.132], [3.617, 4.205, 13.147], [-1.664, 9.469, 13.214], [1.577, 2.167, 13.24], [1.255, 4.588, 14.273], [-0.75, 2.635, 14.298], [-3.241, 5.156, 14.304], [-1.308, 7.101, 14.31], [-5.898, 7.79, 14.455], [-3.951, 9.775, 14.475], [1.588, 2.301, 15.726], [3.542, 4.253, 15.689], [-1.001, 4.858, 15.607], [0.954, 6.832, 15.601], [-3.594, 7.455, 15.694], [-1.643, 9.396, 15.723], [1.26, 4.569, 16.94], [-1.319, 7.133, 16.963], [-3.947, 9.771, 17.04], [-0.699, 2.604, 16.963], [-3.273, 5.176, 16.96], [-5.906, 7.809, 17.021], [3.564, 4.225, 18.294], [1.598, 2.256, 18.305], [0.941, 6.825, 18.268], [-1.006, 4.875, 18.287], [-1.644, 9.44, 18.309], [-3.618, 7.47, 18.303], [-0.681, 2.586, 19.59], [-3.292, 5.2, 19.593], [-5.906, 7.808, 19.645], [1.283, 4.543, 19.578], [-1.342, 7.159, 19.601], [-3.938, 9.765, 19.627], [1.617, 2.246, 20.912], [3.581, 4.205, 20.91], [-0.998, 4.873, 20.918], [0.956, 6.85, 20.863], [-3.632, 7.486, 20.938], [-1.654, 9.454, 20.936]]}, "structure_relaxed_in_r2scan": {"lattice_angstrom": [[3.921, 3.921, 0.0], [-7.841, 7.841, 0.0], [3.453, -1.639, 36.773]], "species": ["Au", "Cu", "Cu", "Cu", "Au", "Au", "Cu", "Cu", "Cu", "Cu", "Cu", "Cu", "Cu", "Cu", "Au", "Ge", "Au", "Cu", "Cu", "Au", "Ge", "Ge", "Ge", "Si", "Si", "Si", "Si", "Ge", "Ge", "Ge", "Ge", "Si", "Si", "Si", "Si", "Ge", "Ge", "Ge", "Ge", "Si", "Si", "Si", "Si", "Ge", "Ge", "Ge", "Ge", "Si", "Si", "Si", "Si", "Ge", "Ge", "Ge", "Ge", "Si", "Si", "Si", "Si", "Ge", "Ge", "Ge", "Ge", "Si", "Si", "Si", "Si", "Ge", "Ge", "Ge", "Ge", "Si", "Si", "Si", "Si", "Ge", "Ge", "Ge", "Ge", "Si", "Si", "Si", "Si", "Au", "Au", "Cu", "Cu", "Cu", "Au", "Cu", "Cu", "Cu", "Cu", "Cu", "Cu", "Au", "Cu", "Cu", "Au", "Cu", "Au", "Cu", "Cu", "Cu", "Cu", "Cu", "Cu", "Cu", "Cu", "Cu", "Au", "Au", "Au", "Cu", "Cu", "Cu", "Cu", "Cu", "Cu", "Cu", "Cu", "Cu", "Au", "Au", "Au", "Cu", "Cu", "Cu", "Cu", "Cu", "Cu"], "cartesian_positions_angstrom": [[-4.13, 4.228, -14.598], [-4.827, 8.817, -14.585], [-2.155, 6.188, -14.602], [0.46, 3.556, -14.551], [-6.748, 6.859, -14.584], [-1.514, 1.613, -14.503], [-2.528, 8.418, -13.426], [0.062, 5.783, -13.322], [-1.832, 3.995, -13.293], [-4.395, 6.54, -13.304], [2.702, 3.229, -13.258], [0.756, 1.338, -13.162], [-2.048, 6.32, -12.121], [-6.608, 6.985, -11.996], [-4.683, 8.813, -11.976], [-3.878, 4.002, -11.885], [0.406, 3.602, -11.876], [-1.677, 1.796, -11.864], [-2.24, 8.591, -10.981], [-4.033, 6.296, -10.514], [0.187, 1.206, -10.466], [-0.002, 5.7, -10.496], [-3.967, 10.33, -10.023], [-1.897, 1.88, -9.147], [-2.056, 5.928, -9.167], [1.864, 1.952, -8.909], [-5.81, 5.94, -8.9], [-1.956, 3.921, -7.777], [-1.917, 7.813, -7.645], [1.868, 3.955, -7.6], [-5.829, 7.868, -7.507], [3.888, 3.919, -6.242], [-0.074, 3.938, -6.242], [-3.876, 3.905, -6.274], [-3.854, 7.843, -6.206], [0.0, 1.96, -4.852], [0.0, 5.881, -4.852], [-3.921, 5.881, -4.852], [-3.921, 9.802, -4.852], [-1.96, 9.802, -3.465], [1.96, 1.96, -3.465], [-1.96, 1.96, -3.465], [-1.96, 5.881, -3.465], [-5.881, 7.841, -2.079], [1.96, 3.921, -2.079], [-1.96, 3.921, -2.079], [-1.96, 7.841, -2.079], [-3.921, 3.921, -0.693], [-3.921, 7.841, -0.693], [3.921, 3.921, -0.693], [0.0, 3.921, -0.693], [-3.921, 5.881, 0.693], [-3.921, 9.802, 0.693], [0.0, 1.96, 0.693], [0.0, 5.881, 0.693], [-1.96, 1.96, 2.079], [-1.96, 5.881, 2.079], [-5.881, 5.881, 2.079], [1.96, 1.96, 2.079], [-1.96, 3.921, 3.465], [-1.96, 7.841, 3.465], [-5.881, 7.841, 3.465], [1.96, 3.921, 3.465], [3.921, 3.921, 4.852], [0.0, 3.921, 4.852], [0.0, 7.841, 4.852], [-3.921, 7.841, 4.852], [0.06, 1.949, 6.218], [-0.003, 5.882, 6.244], [-3.985, 5.889, 6.222], [-3.923, 9.799, 6.291], [-2.033, 5.881, 7.561], [-1.892, 1.958, 7.554], [-5.887, 5.865, 7.714], [1.958, 1.966, 7.71], [-1.942, 3.918, 8.91], [-1.891, 7.763, 9.032], [1.888, 3.988, 9.014], [-5.865, 7.834, 9.105], [0.157, 7.091, 10.279], [-0.142, 4.678, 10.298], [-0.154, 0.211, 10.541], [-3.773, 7.676, 10.569], [-0.574, 2.446, 11.612], [-3.413, 5.363, 11.612], [1.625, 4.12, 11.675], [-4.003, 9.81, 11.78], [-1.61, 7.443, 11.714], [-5.909, 7.774, 11.829], [0.912, 6.89, 12.791], [-0.954, 4.845, 12.769], [-3.643, 7.546, 13.126], [3.604, 4.19, 13.142], [-1.661, 9.481, 13.216], [1.573, 2.169, 13.238], [1.259, 4.597, 14.273], [-0.763, 2.64, 14.289], [-3.229, 5.156, 14.287], [-1.315, 7.1, 14.304], [-5.904, 7.795, 14.445], [-3.957, 9.78, 14.474], [1.571, 2.293, 15.717], [3.56, 4.267, 15.689], [-0.995, 4.856, 15.591], [0.941, 6.842, 15.594], [-3.612, 7.455, 15.688], [-1.633, 9.402, 15.712], [1.265, 4.563, 16.93], [-1.321, 7.136, 16.949], [-3.948, 9.782, 17.026], [-0.709, 2.614, 16.956], [-3.271, 5.181, 16.946], [-5.904, 7.806, 17.018], [3.56, 4.231, 18.287], [1.595, 2.259, 18.295], [0.94, 6.832, 18.262], [-1.008, 4.88, 18.267], [-1.637, 9.438, 18.297], [-3.619, 7.476, 18.291], [-0.673, 2.586, 19.575], [-3.292, 5.207, 19.57], [-5.908, 7.813, 19.632], [1.281, 4.549, 19.562], [-1.347, 7.161, 19.581], [-3.937, 9.77, 19.598], [1.633, 2.258, 20.898], [3.576, 4.208, 20.884], [-0.993, 4.885, 20.885], [0.949, 6.855, 20.84], [-3.628, 7.498, 20.929], [-1.654, 9.458, 20.91]]}}], "run_times": ["structure search with the learned potential PET-MAD, 7 runs (131 to 197 atoms): 654 to 1,181 s each on 16 vCPUs (AMD EPYC).", "r²SCAN relaxation in our DFT code, 4 runs (131 to 171 atoms): 61 to 692 s each on 16 vCPUs (AMD EPYC, Intel Xeon).", "r²SCAN single point in our DFT code (140 atoms): 1,323 s on 16 vCPUs (Intel Xeon).", "r²SCAN single point in our DFT code, 3 runs (131 to 171 atoms): 186 to 357 s each on 16 vCPUs (AMD EPYC, Intel Xeon)."]}